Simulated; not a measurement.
{"formula": "YNi2Ge2", "space_group": "I4/mmm", "property": "dilute substitutional solute", "of": {"solute": "As"}, "method": {"name": "r²SCAN supercell, relaxed in a fixed cell and corrected for its strain", "program": "dft", "known_error": "In pure non-magnetic metals, plain r²SCAN missed 22 measured heats of solution by 0.13 eV on average and up to 0.5, 32 changes of volume by 0.6 Å³ and up to 3.8, with transition metals' the worst, and 18 bindings with a vacancy by 0.07 eV and up to 0.2, and all three heats at saturation were 0.3 to 0.7 eV too high; no compound was checked."}, "notes": ["One atom of As took the place of one of Ge or Ni or Y in a supercell of 60 atoms that repeats every 9.9 Å, and the atoms were relaxed in the fixed cell. Each of three unlike sites was calculated."], "caution": "Some of these results are doubtful; see the notes after them.", "values": {"replaces": "Ge", "heat_of_solution_from_its_element_eV": -1.38, "chemical_potential_of_the_replaced_atom_for_that_heat_from_its_element_eV": -0.95, "heat_of_solution_at_saturation_eV": 0.44, "change_of_volume_Å3_per_solute_atom": -0.7}, "structure": {"cell": {"a": 4.042, "c": 9.736}, "sites": [["Y", "2a", 0, 0, 0], ["Ni", "4d", 0, 0.5, 0.25], ["Ge", "4e", 0, 0, 0.3703]], "relaxed_in": "r²SCAN", "starting_structure": "a calculated one from the Materials Project"}, "ground_state": {"method": "r²SCAN", "program": "dft", "energy_above_hull_meV_per_atom": 0, "magnetic_order": "none"}, "notes_on_the_results": {"notes": ["Its heat of solution on Ge is −1.38 eV, counted from black As (space group Cmce, not its usual form), so dissolving it gives off heat. That is for the growth of the host that favours the solute most, with a chemical potential, counted from the element at 0 K, of −0.95 eV for Ge, in equilibrium with solid YNi₃Ge₂ from Alexandria and solid YNiGe from the Materials Project. The heat would be 1.19 eV on Ni and 1.55 eV on Y, in the growth that favours each. So those differences needn't be site preferences. The As prefers the site of Ge to that of Ni by 3.03 eV where the host is grown poorest in Ge, the site of Ge to that of Ni by 1.68 eV where it is poorest in Ni, and the site of Ge to that of Ni by 1.70 eV where it is poorest in Y. At saturation the heat on Ge is 0.44 eV, with chemical potentials, counted from the elements at 0 K, of −1.11 eV for As and −0.23 eV for Ge, in equilibrium with solid YAs from the Materials Project, solid Ni₃Ge₂ (structure by analogy) and solid YNi₅Ge₃ from the Materials Project. That heat depends on how stable solid Ni₃Ge₂ really is, for which only a predicted structure was used. The higher the heat at saturation, the less dissolves.", "With the As on Ge, relaxing moves the nearest atoms: 4 Ni by 0.01 Å inwards; 1 Ge by 0.05 Å outwards. The As ends 0.03 Å off the site, and as nearest neighbours has 4 Ni at 2.34 Å and 1 Ge at 2.55 Å. By the cell's stress and the host's bulk modulus, each atom of As would shrink the crystal by 0.7 Å³, or 5% of a mean atom's volume. This state has no moments, and no run started with one on the solute.", "On Ni the As would change the volume by +8.5 Å³, and has 4 Ge at 2.48 to 2.62 Å and 2 Ni at 2.52 Å. On Y it would change the volume by +2.2 Å³, ends 0.87 Å off the site, and has 4 Ni at 2.46 Å and 1 Ge at 2.89 Å.", "No site between the atoms was calculated. Each cell was relaxed again after the As had been pushed 0.3 Å off its place, so that no symmetry could hold it. That lowered the cell's energy by 0.89 eV for the lone As on Y, and the results above are for that form. A lower form may still have been missed. Zero-point motion and the entropy of vibrations are left out."]}, "run_times": {"this_property": ["Choice of a supercell: 2 s on 16 vCPUs (AMD EPYC).", "r²SCAN single point, 3 runs (5 atoms, 2,100 k-points): 44 to 49 s each on 4 vCPUs (AMD EPYC), summing to 2.4 min.", "r²SCAN single point, 8 runs (60 atoms): from 82 s (18 k-points, spin-polarised) to 6.0 min (175 k-points) on 16 vCPUs (AMD EPYC), summing to 27 min.", "r²SCAN relaxation in a fixed cell, 10 runs (60 atoms, 18 k-points): from 37 s (4 steps) to 2.2 min (9 steps) on 16 vCPUs (AMD EPYC), summing to 13 min.", "Together these used 11 vCPU-hours.", "Its runs, timed or not, include those on the perfect crystal, but not any shared ones behind its elements' energies and its competing phases."]}}